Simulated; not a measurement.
{"formula": "SrMgAsBr", "space_group": "R-3m", "property": "effective masses", "method": {"name": "r²SCAN+rVV10 without spin–orbit coupling or phonons, as the bare bands' conductivity masses, averaged over each edge's carriers at 300 K", "program": "The DFT code and BoltzTraP2 26.3.1", "known_error": "In our tests against HSE06 with spin–orbit coupling, r²SCAN's mean masses were 8% off for the electrons of 12 semiconductors and 13% off for the holes of nine, which were mostly too light."}, "notes": ["A carrier's mass is the harmonic mean over directions.", "The distance to the next band is the least at one k-point, among the states within 0.1 eV of the edge.", "Spin–orbit coupling splits a degenerate valence top, and can make the holes' density-of-states mass lighter.", "Values are capped at 50 mₑ. A heavier mass is only rough, and the interpolation's noise can make it far too light.", "Coordinates of k are in the reciprocal axes of the conventional cell.", "The remaining notes are on the crystal's structure and ground state.", "The gap in r²SCAN+rVV10 is typically 20 to 30% too narrow, by our tests."], "structure": {"cell": {"a": 4.434, "c": 40.697}, "sites": [["Sr", "6c", 0, 0, 0.0907], ["Mg", "6c", 0, 0, 0.3101], ["As", "6c", 0, 0, 0.3764], ["Br", "6c", 0, 0, 0.2032]], "relaxed_in": "r²SCAN+rVV10", "starting_structure": "a calculated one from the Alexandria database"}, "values": {"electron_mass_mₑ": 0.42, "electron_masses_by_direction_mₑ": {"in the ab plane": 0.31, "along c": 1.7}, "electron_density_of_states_mass_mₑ": 1.3, "effective_density_of_conduction_states_at_300_K_per_cm3": 3.6e+19, "conduction_bottom_at": "zone-boundary point k = (0, 0.5, 1)", "distance_to_the_next_conduction_band_eV": 0.51, "hole_mass_mₑ": 1.4, "hole_masses_by_direction_mₑ": {"in the ab plane": 0.95, "along c": "over 50"}, "hole_density_of_states_mass_mₑ": 3.0, "effective_density_of_valence_states_at_300_K_per_cm3": 1.3e+20, "valence_top_at": "Γ", "distance_to_the_next_valence_band_eV": 0.0}, "ground_state": {"method": "r²SCAN+rVV10", "program": "dft", "energy_above_hull_meV_per_atom": 28, "magnetic_order": "none"}, "notes_on_the_results": {"notes": ["Holes, whose edge lies at Γ: 0.95 mₑ in the ab plane and 150 along c, with a harmonic mean of 1.41. Their density-of-states mass, with all bands and valleys, is 3.05 mₑ. Two bands meet at the edge, to within 5 meV."]}, "run_times": {"this_property": ["r²SCAN+rVV10 single point with band energies (8 atoms, 49 k-points, bands at 30 k-points): 7 s on 4 vCPUs (Intel Xeon).", "r²SCAN+rVV10 single point with band energies, 5 runs (8 atoms, 49 k-points): from 7 s (bands at 255 k-points) to 18 s (bands at 320 k-points) on 16 vCPUs (Intel Xeon), summing to 61 s.", "BoltzTraP2, band interpolation and Boltzmann transport (8 atoms, 6 bands, 639 irreducible k-points): 17 s on 4 vCPUs (AMD EPYC).", "Together these used 18 vCPU-minutes."]}}